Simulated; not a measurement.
{"formula": "Co2HfGe", "space_group": "Fm-3m", "property": "optical response and colour of a metal", "method": {"name": "r²SCAN", "program": "dft", "known_error": "In our tests on 21 metals, its reflectance near 633 nm missed the measured one by 4 percentage points in the median, but by 19 to 28 in copper, TiN and AuAl₂, and in an earlier test by 38 in VN."}, "notes": ["The spectrum is that of independent particles, without local fields or spin–orbit coupling. The free electrons' damping isn't calculated, but taken as 0.1 eV. The transitions between bands are smeared by 0.1 eV, and their lifetimes, which would smooth peaks and dips, are left out.", "A reflectance is a flat surface's at normal incidence, and the colour is that of its mirror reflection in daylight. They and ε are means over polarisations. The film is free-standing and has that mean ε, and the sunlight is AM1.5G. The sphere is far smaller than the wavelength, and a value for a range is a mean over photon energy. The dip is the lowest clear local minimum from 390 to 750 nm, and its place is only rough.", "These are the figures of the magnetic order that is given, and can change much with that order. The plasma energy and colour can be far off if the moments are false.", "The lowest plasmon is taken as the first energy at which ε₁ rises through zero with an ε₂ under 2, or under 5 if that zero is sharp. The strongest peak of energy loss can lie far higher. Over 8 eV ε₁ often grazes zero, so the plasmon can be many eV wide, and another zero could have counted. Its energy hasn't been tested against measurement.", "The remaining notes are on the crystal's structure and ground state.", "r²SCAN puts the magnetic metals Cr, Fe and Co too low in energy beside many of their compounds, so one that has been made can seem unstable, most of all where that element is among its competing phases.", "r²SCAN can give a metal moments that are too large, or that the real one lacks, and can choose the wrong order."], "values": {"unscreened_plasma_energy_of_free_electrons_eV": 3.19, "lowest_plasmon_eV": 19.36, "interband_onset_eV": null, "reflectance_percent": {"450 nm": 43, "550 nm": 56, "633 nm": 47, "650 nm": 46}, "permittivity_at_633_nm": {"ε1": 25, "ε2": 12}, "dip_in_reflectance": {"wavelength_nm": 440, "reflectance_percent": 43}, "interband_ε2": {"0.5 eV": 7.7, "0.75 eV": 6.0, "1 eV": 6.2, "1.25 eV": 8.5, "1.5 eV": 8.6, "2 eV": 13, "3 eV": 17, "5 eV": 15}, "colour_CIELAB": {"L*": 78, "a*": -9, "b*": 8, "C*": 12}, "sunlight_absorbed_by_an_opaque_piece_percent": 55, "daylight_through_a_10_nm_film_percent": 16, "absorption_of_a_small_sphere_in_water_um2_per_um3": {"400 to 700 nm": 7.3, "700 to 1350 nm": 2.5}, "mean_interband_ε2_from_800_to_2500_nm": 7.3}, "structure": {"cell": {"a": 5.997}, "sites": [["Co", "8c", 0.25, 0.25, 0.25], ["Hf", "4a", 0, 0, 0], ["Ge", "4b", 0.5, 0.5, 0.5]], "relaxed_in": "r²SCAN", "starting_structure": "a calculated one from the Alexandria database"}, "ground_state": {"method": "r²SCAN", "program": "dft", "energy_above_hull_meV_per_atom": 40, "magnetic_order": "ferromagnetic"}, "notes_on_the_results": {"notes": ["The mean ε₁ first rises through zero at 0.67 eV, but with an ε₂ of 9.7 that is too damped to count as a plasmon. The lowest zero that is sharp, or has little loss, is the plasmon at 19.36 eV.", "Up to 8 eV, the mean ε₂ of the transitions between bands has local peaks of 32 at 2.4 eV and 24 at 4.1 eV. It is already over 1 at 0.3 eV, the lowest energy that is looked at, so no onset is given. A clear window, in which it stays under 1 just above the plasmon, is looked for only where the plasmon lies under 5 eV.", "Between 0.5 and 5 eV, a small sphere of it in water absorbs with its most prominent peak at 0.66 eV, where its cross-section for each volume is 6.6 μm² per μm³ and ε is −0.67 + 9.9i. By 5 eV that cross-section has risen further, to 36. The sphere's plasmon needs ε₁ near −3.5 and a small ε₂."]}, "run_times": {"this_property": ["r²SCAN single point with independent-particle optics (4 atoms, 16×16×16 k-mesh, 72 bands, k·p interpolation between the k-points, spin-polarised): 69 s on 4 vCPUs (AMD EPYC)."]}}